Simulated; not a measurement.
{"formula": "WN2", "space_group": "P6_422", "property": "band gap under pressure", "method": {"name": "r²SCAN, from cells of slightly less and more volume with the shape and atoms relaxed, at 0 K", "program": "dft", "known_error": "In our tests of r²SCAN on nine mostly stiff crystals without moments, the gap's dE/d ln V was on average 1.0 eV from the measured one and its dE/dP 7 meV per GPa, though a soft crystal's error per GPa can be many times that."}, "notes": ["The slopes leave out spin–orbit coupling, which can change them.", "The remaining notes are on the crystal's structure and ground state.", "The gap in r²SCAN is typically 20 to 30% too narrow, by our tests."], "caution": "Some of these results are doubtful; see the notes after them.", "values": {"gap_slope_with_pressure_meV_per_GPa": 28.1, "gap_slope_with_log_volume_eV": -3.13, "least_direct_gap_slope_with_log_volume_eV": -6.06, "hydrostatic_bulk_modulus_GPa": 112}, "structure": {"cell": {"a": 5.807, "c": 6.391}, "sites": [["W", "3c", 0.5, 0, 0], ["N", "6j", 0.2112, 0.4224, 0.5]], "relaxed_in": "r²SCAN", "starting_structure": "a calculated one from the Materials Project"}, "ground_state": {"method": "r²SCAN", "program": "dft", "energy_above_hull_meV_per_atom": 173, "band_gap_eV": 1.13, "band_gap_with_spin_orbit_eV": 1.13, "magnetic_order": "none"}, "notes_on_the_results": {"notes": ["With 2% less and more volume (steps of 0.02 in ln V), and the shape and atoms relaxed, the pressure changes by +2.28 and −2.19 GPa, which is a bulk modulus of 112 GPa. Each 1% of volume changes a by 0.38% and c by 0.24%.", "The r²SCAN gap changes by +64 meV when squeezed and by −62 meV when stretched, so dE/d ln V is −3.13 eV and dE/dP is 28.1 meV per GPa.", "The least direct gap changes by +126 meV when squeezed and by −116 meV when stretched, so its dE/d ln V is −6.06 eV and its dE/dP is 54.2 meV per GPa.", "Its elastic constants didn't settle whether the structure is mechanically stable, and these results are for it with its symmetry kept.", "The remaining notes are on the crystal's structure and ground state.", "Another structure of this formula, one from the Materials Project in space group P6_3/mmc, lies 66 meV per atom below the crystal."]}, "run_times": {"this_property": ["r²SCAN relaxation in a fixed cell, 5 runs (9 atoms, 294 k-points): from 19 s (2 steps) to 24 s (3 steps) on 4 vCPUs (AMD EPYC), summing to 1.7 min.", "r²SCAN single point with band energies, 3 runs (9 atoms, 4×4×4 k-mesh, bands at 40 k-points): 9 to 13 s each on 4 vCPUs (AMD EPYC), summing to 35 s.", "Together these used 9.3 vCPU-minutes."]}}